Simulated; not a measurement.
{"formula": "Ca3Ag4Ga2", "space_group": "C2/m", "property": "orbital make-up of the electronic states", "method": {"name": "r²SCAN, with Löwdin's projections of the states", "program": "our DFT code", "known_error": "In our tests on 61 crystals, our DFT code and VASP agreed within 0.05 eV on a centre and 1 point on a share nine times in ten, but another choice of orbitals often changes a share by 10 to 60% of itself, and typically moves a centre by 0.1 eV, or by 0.3 for an early metal's d and 0.7 for a metal's p."}, "notes": ["Our DFT code projects the states on free atoms' orbitals, made orthogonal by Löwdin's method, and our own script averages over energy, so counts and shares are approximate.", "A shell's centre is the mean energy of the middle 80% of its filled states, over all its element's atoms, and its marks are the means around their 10% and 90% points. Its count includes its share of the bonds, so a formally empty shell has one too.", "Energies are from the Fermi level, and states are counted down to −12 eV, or −17 for Ga 4s and Ga 4p. A shell may have gaps between its marks, so its centre is a mean and needn't be a level. Weight in a distant band can pull a mark far out, and the centre too.", "Densities of states are of both spins, and are converged to about 5%, except beside narrow peaks and in dips. Those at the Fermi level are averaged over about 0.1 eV, so beside a steep edge they take in its tail.", "The rest of the states lies in shells that aren't named, such as most elements' outer s, or in no orbital, as between the atoms. Most metals' empty p shells aren't projected on, so their neighbours' counts and shares take in part of that weight.", "The empty d shell of Ca is projected on for the shares, and not for the counts.", "The d shell of Ca is wide enough to take in part of the neighbours' states, so its weight at the Fermi level can be too high."], "structure": {"cell": {"a": 10.802, "b": 4.65, "c": 8.799, "beta": 112.65}, "sites": [["Ca", "2a", 0, 0, 0], ["Ca", "4i", 0.3556, 0, 0.3134], ["Ag", "4i", 0.0934, 0, 0.4172], ["Ag", "4i", 0.2768, 0, 0.9289], ["Ga", "4i", 0.351, 0, 0.6787]], "relaxed_in": "r²SCAN", "starting_structure": "a calculated one from the Alexandria database"}, "values": {"filled_shells": {"Ag 4d": {"electrons_per_atom": 9.8, "centre_eV": -5.07, "lower_mark_eV": -5.7, "upper_mark_eV": -4.4}, "Ga 4s": {"electrons_per_atom": 1.6, "centre_eV": -6.1, "lower_mark_eV": -7.8, "upper_mark_eV": -1.8}, "Ga 4p": {"electrons_per_atom": 3.0, "centre_eV": -1.98, "lower_mark_eV": -5.2, "upper_mark_eV": -0.3}}, "states_at_the_fermi_level_per_eV_per_atom": 0.44, "mean_states_per_eV_per_atom_in_ranges_from_the_fermi_level": {"−1.5 to 0 eV": 0.41, "−0.3 to 0 eV": 0.49, "0 to 0.3 eV": 0.47, "0 to 1.5 eV": 0.44}, "shares_at_the_fermi_level_percent": {"Ga 4p": 41, "Ca 3d": 29, "Ag 4d": 4, "Ga 4s": 2, "the rest": 23}, "states_at_the_fermi_level_per_eV_per_atom_of_its_element": {"Ca 3d": 0.39, "Ag 4d": 0.044, "Ga 4s": 0.04, "Ga 4p": 0.82}}, "ground_state": {"method": "r²SCAN", "program": "our DFT code", "energy_above_hull_meV_per_atom": 50, "magnetic_order": "none"}, "notes_on_the_results": {"notes": ["Within 1.5 eV of the Fermi level the density of states, per eV and atom and averaged over about 0.1 eV, is highest (0.53) at +0.55 eV. Within 1.5 eV of the Fermi level it is lowest (0.30) at the lower end of that range."]}, "run_times": {"this_property": ["Our DFT code, r²SCAN single point with density of states, 2 runs (9 atoms, 9×9×9 k-mesh, 16×16×16 k-mesh for the density of states): 71 to 83 s each on 16 vCPUs (AMD EPYC).", "Of these, the runs added for the analysis of the shells (methods run: r²SCAN) used 22 vCPU-minutes.", "Of these, the runs added for the analysis of the Fermi level (methods run: r²SCAN) used 19 vCPU-minutes.", "A calculation may also rest on runs that weren't added for it."]}}